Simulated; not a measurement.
{"formula": "Mg2Ag3", "space_group": "I4/mmm", "property": "relaxed structure and formation energy", "method": {"name": "r²SCAN", "program": "dft", "known_error": "On alloys and other crystals with few anions or none in our tests, it missed measured formation enthalpies by 0.05 eV per atom and volumes by 1.5% on average. Its competing phases and elements may have used one too. Put on one zero, their energies agreed within 0.13 meV per atom in nine of ten, but about one magnetic run in fifty ended in another state."}, "notes": ["A learned potential took the relaxation's first steps, and DFT finished it. No distortion of lower symmetry was looked for, except any that an order of spins or orbitals brings, so the crystal may be unstable against one.", "The hull is built from a list of measured and predicted phases of these elements, in the same method. Most of those were relaxed by a learned potential and then loosely by DFT, which in a few left the potential's cell as it was.", "In our tests the cohesive energies of 22 transition metals missed by 0.4 eV per atom on average, and a compound carries its elements' errors in proportion.", "The states at the Fermi level are averaged over about 0.1 eV.", "A label such as Ag1 counts that element's sites, in the structure's order.", "The formation energy is relative to hcp Mg and fcc Ag.", "Our list of phases has no other structure of this formula, so none was compared."], "structure": {"cell": {"a": 3.367, "c": 15.712}, "sites": [["Mg", "4e", 0, 0, 0.3972], ["Ag", "2a", 0, 0, 0], ["Ag", "4e", 0, 0, 0.1999]], "relaxed_in": "r²SCAN", "before_relaxation": {"source": "a calculated one from the Alexandria database", "space_group": "I4/mmm", "cell": {"a": 3.454, "c": 15.375}, "sites": [["Mg", "4e", 0, 0, 0.3967], ["Ag", "2a", 0, 0, 0], ["Ag", "4e", 0, 0, 0.1989]]}}, "values": {"formation_energy_eV_per_atom": -0.168, "energy_above_hull_meV_per_atom": 11, "cohesive_energy_eV_per_atom": 2.57, "band_gap_eV": 0.0, "states_at_fermi_level_per_eV_per_atom": 0.27, "unenhanced_sommerfeld_coefficient_mJ_per_K2_per_mol_of_atoms": 0.65, "density_g_per_cm3": 6.94, "volume_Å3_per_atom": 17.81, "magnetic_order": "none", "dimensions_of_bonding": 3, "is_polar": false, "nearest_neighbours_Å": {"Mg–Ag": 2.83}, "neighbours": {"Mg": "9 Ag (4 at 2.83, 4 at 2.88 and 1 at 3.10 Å) and 1 Mg at 3.23 Å", "Ag1": "8 Mg at 2.88 Å and 6 Ag (2 at 3.14 and 4 at 3.37 Å)", "Ag2": "5 Mg (4 at 2.83 and 1 at 3.10 Å) and 5 Ag (4 at 2.85 and 1 at 3.14 Å)"}, "lowest_mixture_of_other_formulas": [{"formula": "MgAg", "space_group": "Pm-3m", "share_of_atoms": 0.6, "formation_energy_eV_per_atom": -0.211, "structure_is_from": "the Materials Project"}, {"formula": "MgAg3", "space_group": "Cmcm", "share_of_atoms": 0.4, "formation_energy_eV_per_atom": -0.13, "structure_is_by_analogy": true}], "energy_above_that_mixture_meV_per_atom": 11}, "notes_on_the_results": {"notes": ["The relaxed crystal is itself among the listed phases, one from Alexandria.", "No lower state came from starting with parallel spins."]}, "run_times": {"relaxation_and_ground_state": ["The learned potential PET-MAD, first guess at the structure, which DFT may not use (5 atoms): 13 s on 4 vCPUs (AMD EPYC).", "r²SCAN single point, 5 runs (5 atoms): from 9 s (512 k-points, light settings) to 14 s (1,125 k-points) on 4 vCPUs (AMD EPYC), summing to 57 s.", "r²SCAN relaxation (5 atoms, 512 k-points, 4 steps): 16 s on 4 vCPUs (AMD EPYC).", "r²SCAN single point with band energies (5 atoms, 512 k-points, bands at 223 k-points): 19 s on 4 vCPUs (AMD EPYC).", "Together these used 7.0 vCPU-minutes."]}}